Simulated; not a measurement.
{"formula": "NiCoMnTe3", "space_group": "P2_1/m", "property": "Bader charges", "method": {"name": "r²SCAN+rVV10, with Bader's analysis of the density", "program": "our DFT code", "known_error": "In our tests on over 100 crystals, our DFT code's and VASP's mean charges of an element differed by 0.01 e in the median, and by about 0.3 e at most, in perchlorates, where our DFT code's match a calculation with all the electrons."}, "notes": ["Sites are numbered by element in the order of the structure's list, and are given only where an element's atoms differ by 0.05 e or more.", "A Bader charge is not an oxidation state: in a salt it's usually smaller, and in an alloy it also counts how the atoms share the space.", "Our own script averages the atoms' charges, and gives any maximum of the density on a bond between two like atoms of a non-metal or metalloid to those atoms.", "Electrons between the atoms, as in an electride, count as an atom's unless the density has a maximum there.", "The values leave out spin–orbit coupling.", "The remaining notes are on the crystal's structure and ground state.", "r²SCAN+rVV10 can give a metal moments that are too large, or that the real one lacks, and can choose the wrong order.", "r²SCAN puts the magnetic metals Cr, Fe and Co too low in energy beside many of their compounds, so this crystal's energy above the hull may be too high."], "caution": "The crystal's structure or ground state is in some doubt; see the notes after the results.", "structure": {"cell": {"a": 7.383, "b": 3.795, "c": 10.022, "beta": 106.11}, "sites": [["Ni", "2e", 0.0391, 0.25, 0.426], ["Co", "2e", 0.5915, 0.25, 0.0841], ["Mn", "2e", 0.2035, 0.25, 0.7013], ["Te", "2e", 0.5742, 0.25, 0.828], ["Te", "2e", 0.7346, 0.25, 0.5027], ["Te", "2e", 0.9489, 0.25, 0.1651]], "relaxed_in": "r²SCAN+rVV10", "starting_structure": "a calculated one from the Open Quantum Materials Database"}, "values": {"mean_charges_e": {"Ni": -0.12, "Co": 0.23, "Mn": 0.85, "Te": -0.32}, "charges_of_unlike_sites_e": {"Te1": -0.35, "Te2": -0.22, "Te3": -0.39}, "mean_basin_volumes_Å3": {"Ni": 12.5, "Co": 13.5, "Mn": 12.1, "Te": 32.3}}, "ground_state": {"method": "r²SCAN+rVV10", "program": "our DFT code", "energy_above_hull_meV_per_atom": 78, "magnetic_order": "antiferromagnetic", "kind_of_order_is_decided_in_this_method": false}, "notes_on_the_results": {"notes": ["The remaining notes are on the crystal's structure and ground state.", "The magnetic order is undecided, since the lowest states are too close to rank with confidence."]}, "run_times": {"this_property": ["Our DFT code, r²SCAN+rVV10 single point with Bader charges (24 atoms, 168 k-points, spin-polarised): 4.4 min on 16 vCPUs (Intel Xeon)."]}}